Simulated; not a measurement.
{"formula": "CoSO4·4H2O", "space_group": "P2_1/c", "property": "relaxed structure and formation energy", "method": {"name": "r²SCAN+U+rVV10 (U = 2.3 eV on Co)", "program": "dft", "known_error": "On molecular and organic crystals with hydrogen in our tests, none with a Hubbard U, it put 14 formation energies 0.1 eV per atom below their measured enthalpies, and made volumes 5% too small, on average. Its competing phases and elements may have used any of our builds. Put on one zero, their energies agreed within 0.13 meV per atom in nine of ten, but about one magnetic run in fifty ended in another state."}, "notes": ["The hull is built from a list of measured and predicted phases of these elements, in the same method. Most of those were relaxed by a learned potential and then loosely by DFT, which in a few left the potential's cell as it was.", "The energies of the metals with a U, and of O₂, F₂ and Cl₂, each have a shift that is fitted to measured formation enthalpies.", "The formation energy leaves out zero-point energy, which matters with so much hydrogen.", "A label such as H1 counts that element's sites, in the structure's order.", "The formation energy is relative to Co's fitted energy, H₂ molecules, orthorhombic S₈ and O₂'s fitted energy.", "Our list of phases has no other structure of this formula, so none was compared.", "In our tests on oxides, the gap in r²SCAN with a U missed measured ones by 0.5 eV on average, and was about as often too wide as too narrow.", "r²SCAN+U+rVV10 can choose the wrong magnetic order, or give one to a crystal that really has none."], "caution": "Some of these results are doubtful; see the notes after them.", "structure": {"cell": {"a": 5.795, "b": 13.427, "c": 9.841, "beta": 127.33}, "sites": [["Co", "4e", 0.1499, 0.1017, 0.2212], ["H", "4e", 0.0222, 0.7364, 0.7097], ["H", "4e", 0.0997, 0.0875, 0.4735], ["H", "4e", 0.1321, 0.5149, 0.173], ["H", "4e", 0.1385, 0.1939, 0.7184], ["H", "4e", 0.363, 0.0851, 0.0458], ["H", "4e", 0.3409, 0.6843, 0.0419], ["H", "4e", 0.3621, 0.5966, 0.9423], ["H", "4e", 0.4897, 0.1813, 0.16], ["S", "4e", 0.3701, 0.6102, 0.6768], ["O", "4e", 0.0214, 0.5761, 0.1497], ["O", "4e", 0.0298, 0.2488, 0.2151], ["O", "4e", 0.2358, 0.5532, 0.7426], ["O", "4e", 0.2634, 0.5704, 0.5072], ["O", "4e", 0.3016, 0.7163, 0.6687], ["O", "4e", 0.3151, 0.1412, 0.0867], ["O", "4e", 0.3087, 0.0961, 0.7041], ["O", "4e", 0.4376, 0.6216, 0.056]], "relaxed_in": "r²SCAN+U+rVV10 (U = 2.3 eV on Co)", "before_relaxation": {"source": "a measured one, of the deuterated compound, from the Crystallography Open Database", "space_group": "P2_1/c", "cell": {"a": 5.952, "b": 13.576, "c": 9.854, "beta": 126.63}, "sites": [["Co", "4e", 0.1521, 0.1031, 0.2193], ["H", "4e", 0.008, 0.743, 0.722], ["H", "4e", 0.084, 0.081, 0.446], ["H", "4e", 0.113, 0.526, 0.166], ["H", "4e", 0.147, 0.203, 0.728], ["H", "4e", 0.363, 0.098, 0.043], ["H", "4e", 0.372, 0.675, 0.052], ["H", "4e", 0.379, 0.607, 0.952], ["H", "4e", 0.438, 0.178, 0.131], ["S", "4e", 0.3684, 0.6078, 0.6748], ["O", "4e", 0.0075, 0.5755, 0.1444], ["O", "4e", 0.0415, 0.2489, 0.2177], ["O", "4e", 0.246, 0.5484, 0.743], ["O", "4e", 0.2504, 0.5741, 0.5007], ["O", "4e", 0.3067, 0.7121, 0.6772], ["O", "4e", 0.3163, 0.141, 0.0845], ["O", "4e", 0.3242, 0.0922, 0.7177], ["O", "4e", 0.4474, 0.6268, 0.0598]]}}, "values": {"formation_energy_eV_per_atom": -1.252, "energy_above_hull_meV_per_atom": 0, "band_gap_eV": 3.98, "gap_is_direct": true, "least_direct_gap_eV": 3.98, "density_g_per_cm3": 2.48, "volume_Å3_per_atom": 8.46, "magnetic_order": "antiferromagnetic", "kind_of_order_is_decided_in_this_method": false, "net_moment_μB_per_formula_unit": 0.0, "dimensions_of_bonding": 0, "is_polar": false, "nearest_neighbours_Å": {"H–O": 0.97, "S–O": 1.47, "Co–O": 2.06}, "neighbours": {"Co": "6 O at 2.06 to 2.12 Å [CoO₆ octahedron, angles 84 to 98°]", "H1, H2, H6 and H8": "1 O at 0.97 to 0.98 Å, facing 1 O at 1.82 to 1.93 Å (O–H···O 142 to 174°)", "H3, H4 and H7": "1 O at 0.98 Å, facing 1 O at 1.70 to 1.73 Å (O–H···O 175 to 179°)", "H5": "1 O at 0.97 Å, facing 1 O at 2.14 Å (O–H···O 136°)", "S": "4 O (1 at 1.47, 1 at 1.48 and 2 at 1.49 Å)", "O1, O2, O6 and O8": "2 H at 0.97 to 0.98 Å (107 to 108° apart) and 1 Co at 2.06 to 2.12 Å", "O3 and O4": "1 S at 1.48 to 1.49 Å and 1 Co at 2.11 to 2.12 Å (S–O–Co 124 to 128°)", "O5 and O7": "1 S at 1.47 to 1.49 Å"}, "lowest_mixture_of_other_formulas": [{"formula": "CoSO4·6H2O", "space_group": "C2/c", "share_of_atoms": 0.8, "formation_energy_eV_per_atom": -1.209, "structure_is_from": "the Materials Project"}, {"formula": "CoSO4·H2O", "space_group": "C2/c", "share_of_atoms": 0.2, "formation_energy_eV_per_atom": -1.416, "structure_is_from": "the Materials Project"}], "energy_above_that_mixture_meV_per_atom": -1}, "measured": ["Measured at an unlisted temperature: a = 5.952 Å, b = 13.576 Å, c = 9.854 Å and β = 126.63° (Kellersohn, Acta Crystallographica C, 1992; COD 2000865). That crystal had deuterium in place of hydrogen. The relaxed volume is 4.7% smaller. In the measured cell, the relaxed fractional coordinates put every atom but H within 0.13 Å of its measured place, and every H within 0.28 Å. A measured place of H is often rough, above all where it was found with X-rays, which hardly see H and put it too near the atom that it is bonded to.", "Measured: density 2.33 g/cm³ (aplowite).", "Measured: volume 8.87 Å³/atom (diffraction)."], "notes_on_the_results": {"notes": ["DFT reaches this structure both by itself and after a learned potential has taken the relaxation's first steps. No distortion of lower symmetry was looked for, except any that an order of spins or orbitals brings, so the crystal may be unstable against one.", "The lowest orders that were compared lie within 1 meV per magnetic atom of each other, so in this method the crystal would order only below about 10 K, if at all, unless other pairs of spins couple more strongly.", "Through its 6 O, Co shares corners with 2 S. Through its 4 O, S shares corners with 2 Co.", "The strongest bonds, judged by their lengths, form separate Co₂H₁₆S₂O₁₆ groups, and the shortest contact between those is H–O at 1.70 Å. Between atoms other than H it is O–O at 2.68 Å.", "The relaxed crystal is itself among the listed phases, one from the Materials Project, and the Materials Project or the COD lists a sample in its space group.", "The magnetic order is undecided, since the lowest states are too close to rank with confidence.", "Occupations of the d shells' natural orbitals, out of 1 for each spin, with U = 2.3 eV on Co: Co, majority 1.00 × 4, 0.99 and minority 1.00, 0.99, 0.10 × 2, 0.03.", "The electrons with a U may settle in several states, and this is the lowest that a search found in this cell.", "The band gap is direct, at the zone-boundary point k = (0.5, 0, −1). The valence bands are as high at the zone-boundary point k = (0.5, 0, −0.5), to within 0.01 eV. Here k is in the reciprocal axes of the conventional cell."]}, "run_times": {"relaxation_and_ground_state": ["The learned potential PET-OMat, first guess at the structure, which DFT may not use (72 atoms): 34 s on 4 vCPUs (AMD EPYC).", "r²SCAN+U+rVV10 single point, 23 runs: from 11 s (72 atoms, 16 k-points, spin-polarised, light settings) to 56 s (72 atoms, 18 k-points, spin-polarised) on 16 vCPUs, summing to 14 min.", "r²SCAN+U+rVV10 search for the lowest filling of the orbitals, 3 runs (72 atoms, spin-polarised, light settings): from 56 s (6 k-points) to 9.2 min (4 k-points) on 16 vCPUs (Intel Xeon), summing to 18 min.", "r²SCAN+U+rVV10 relaxation, 5 runs (72 atoms, spin-polarised): from 76 s (18 k-points, 10 steps) to 4.1 min (84 k-points, 2 steps) on 16 vCPUs, summing to 12 min.", "r²SCAN+U+rVV10 single point with band energies, 2 runs (72 atoms, 84 k-points, spin-polarised): 3.0 min (bands at 43 k-points) and 6.8 min (bands at 94 k-points) on 16 vCPUs (Intel Xeon).", "Together these used 14 vCPU-hours."]}}